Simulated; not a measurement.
{"formula": "Y3NS2", "space_group": "P-3m1", "property": "plasma frequency and Fermi velocity", "method": {"name": "r²SCAN", "program": "The DFT code and BoltzTraP2 26.3.1", "known_error": "In our tests on 28 metals, its plasma frequencies missed the measured ones by 13% in the median and were mostly too high, most of all in the magnets Fe and FeSn, at 1.7 and 2.6 times the measured."}, "notes": ["BoltzTraP2 interpolated the bands from 598 irreducible k-points. The sums over the Fermi surface are at 300 K, without spin–orbit coupling. The plasma frequency is Drude's, unscreened. All electrons are taken to have one mean free path λ, which isn't calculated. Correlations that make electrons heavier are left out."], "values": {"plasma_frequency_eV": 4.88, "rms_fermi_velocity_1e5_m_per_s": 6.92, "resistivity_times_mean_free_path_1e-16_ohm_m2": 16.0, "lowest_plasma_frequency_eV": 4.63, "highest_plasma_frequency_eV": 5.35, "resistivity_times_mean_free_path_along_best_axis_1e-16_ohm_m2": 13.3, "resistivity_times_mean_free_path_along_worst_axis_1e-16_ohm_m2": 17.8}, "structure": {"cell": {"a": 3.696, "c": 9.525}, "sites": [["Y", "1a", 0, 0, 0], ["Y", "2d", "1/3", "2/3", 0.3647], ["N", "1b", 0, 0, 0.5], ["S", "2d", "1/3", "2/3", 0.8211]], "relaxed_in": "r²SCAN", "starting_structure": "a calculated one from the Open Quantum Materials Database"}, "ground_state": {"method": "r²SCAN", "program": "dft", "energy_above_hull_meV_per_atom": 37, "magnetic_order": "none"}, "notes_on_the_results": {"notes": ["The plasma frequency is 4.63 eV in the ab plane and 5.35 along c, with a root mean square of 4.88. On their own k-mesh, these sums have 0.36 states per eV and atom at the Fermi level.", "The resistivity times λ is 17.8 × 10⁻¹⁶ Ω m² in the ab plane and 13.3 along c, with a harmonic mean of 16.0."]}, "run_times": {"this_property": ["r²SCAN single point with band energies, 2 runs (6 atoms, 432 k-points): 11 s (bands at 91 k-points) and 19 s (bands at 202 k-points) on 4 vCPUs (Intel Xeon).", "r²SCAN single point with band energies, 3 runs (6 atoms, 432 k-points): from 5 s (bands at 320 k-points) to 10 s (bands at 598 k-points) on 16 vCPUs (Intel Xeon), summing to 22 s.", "BoltzTraP2, band interpolation and Boltzmann transport, 3 runs (6 atoms, 2 bands): from 7 s (202 irreducible k-points) to 9 s (598 irreducible k-points) on 4 vCPUs (AMD EPYC), summing to 24 s.", "Together these used 9.5 vCPU-minutes."]}}